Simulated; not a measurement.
{"subject": "A step of wet etching: the Hf–O bond of Hf(OH)₃–OZr(OH)₃, attacked in water by HF with H₃O⁺, with 3 further water molecules", "context": "The cluster is a free molecule that stands for one site of doped or mixed HfO₂, with no lattice to hold it. A metal starts with at most four neighbours here, fewer than it has in many solids, and so may react far more easily than its film. Its levels include its uptake of water, which is taken to be fast, so they aren't like for like with a nonmetal's. It can take up only the case's own few waters, which it shares with any second metal, so it may still have too few. The etchant is met in acidified HF. Clusters and etchants are crossed systematically, so this needn't be a workable etch, and one step's rate isn't a film's etch rate.", "cluster_smiles": "[OH][Zr]([OH])([OH])[O:2][Hf:1]([OH])([OH])[OH]", "etchant_smiles": "[FH:3].[OH3+]", "numbered_atoms": "1 is the centre, 2 leaves it, and 3 or an atom like it attacks. Protons on N, O, S and halogens are free to move, so the names are of the starting forms.", "total_charge": 1, "method": {"search": "A learned potential (OrbMol-v2), with a correction for the solvent that we fitted to DFT, searched at random for the complexes, intermediates and saddles, with protons passing directly or by way of the other molecules. It kept only paths on which the named etchant breaks the named bond, though a water may bind the centre too, and which leave the cluster's other bonds whole. So an attack by another of the molecules, on another bond or on a capping group may be faster. It also left out structures with a further bridge to a metal, which can be much lower. Most of that search ran on a quicker network that we taught to copy the potential, which then refined the lowest. A second search tried more of the waters on each metal, and other ways of sharing them and their protons, at the minima and saddles of the likelier paths, and a third did so again at those that then seemed to decide the barrier. DFT converged those that seemed clearly lower, and ωB97M-V chose among them. B3LYP-D4 binds each of a metal's ligands about 10 kJ/mol more weakly than ωB97M-V. That, and its liking for H₃O⁺, were then allowed for in choosing those forms, the paths and the side wells. All structures are closed shells, so no path by way of radicals, or of the solid's own electrons and holes, was searched.", "structures_and_vibrations": "B3LYP-D4 in PySCF, in a C-PCM continuum of water with SMD's radii (but at least 2 Å for metals), then converged the lowest candidates, followed each saddle downhill to both its ends by relaxations in short steps, and gave the vibrations, by differences of its forces. Its basis is def2-SVP on H to F, and def2-TZVP on heavier atoms without the main groups' f functions, with diffuse functions on N, chalcogens and halogens. Every structure, vibration and energy here is from DFT or beyond. ", "energies": "Final energies are single points by PySCF, in the def2-TZVPD basis with density fitting, in SMD's continuum of water at 25 °C, with SMD18's radii for Br and I and at least 2 Å for each metal. Elements past Kr have def2's scalar-relativistic core potentials, and there is no other relativity, no spin–orbit coupling and no counterpoise correction. The second continuum is C-PCM, with 1.2 times the van der Waals radii (1.32 Å for H, and at least 2.4 Å for metals) and no surface tensions. The values in a vacuum are on the same structures. There most ions with two or more negative charges don't bind their last electrons, which only the basis holds in. CCSD(T) is a composite estimate of its basis limit in a vacuum, with ωB97M-V's solvation energy added: Hartree–Fock in quadruple zeta, MP2's correlation extrapolated from triple and quadruple zeta (both by PySCF), and Psi4's DLPNO-CCSD(T) less its local MP2 in triple zeta, with its normal cut-offs, but for a tight one on pairs and looser ones on triples. The bases are jun-cc-pV(n+d)Z for H, B to F and Al to Cl, cc-pwCVnZ for the d block, and aug-cc-pwCVnZ less its highest diffuse shell for the heavier p block, with core potentials from Cu on. The d block's outer cores and the heavier p block's d shells are correlated, and other cores are frozen. On 14 small reactions of ours, the local approximation was 0.014 eV (0.6% of their mean size) from canonical CCSD(T) on average, and at most 0.04 eV (3%), and bound every complex a little too weakly.", "charges_and_bond_orders": "Charges, Wiberg's bond orders (both in intrinsic atomic orbitals) and frontier levels are ωB97M-V's in SMD. Atoms are numbered by their lines in that point's own structure, and angles are in degrees.", "free_energies": "A free energy adds to each method's energy the zero-point and thermal terms of a rigid rotor and harmonic oscillator, with Grimme's free-rotor entropy for soft modes, at 1 mol/L. Each state is the lowest arrangement that was found for it, with no symmetry number or entropy of conformers, so values are for one bond. Changes of conformer and of hydrogen bonds, the moves of protons away from an intermediate's centre or within the reactants' and products' complexes, and a metal's uptake of water are all taken to be fast.", "barriers_and_rates": "The barrier is the largest rise in free energy along the path, from the separate reactants, their complex, or any intermediate that is reached before that rise's top. B3LYP-D4, with estimated thermal terms, judges which minima off the path are so reached. But where such a minimum seemed deep enough to raise the barrier, and its way in lay within about 30 kJ/mol of that top, ωB97M-V at 25 °C settles it for all methods. Every method's barrier is along the path that is lowest by ωB97M-V, which needn't be its own lowest. Rates are Eyring's, with no tunnelling or recrossing. The continuum is that of pure water at 25 °C at every temperature, which is a rough stand-in for a hot or concentrated bath, and its own entropy is counted in the energy. Bringing molecules together costs a gas's entropy here, so a barrier from the separate reactants probably grows too fast with temperature, by roughly 15 kJ/mol in 100 K, and these rates give no reliable activation energy."}, "known_errors": "These calculations missed their check against measurements, in every method. On 31 measured rates of molecules in water, ωB97M-V's barriers are 13 kJ/mol (17%) off on average, which is over a hundredfold in rate. It orders 49 of 53 clearly different pairs of molecules' rates rightly, but its differences are about as far off as the measured ones are large. Against 19 etch rates of Si, Ge and their compounds, each taken as one site's barrier, it's 27 kJ/mol (30%) off, and orders only 16 of 21 clear pairs rightly, so it doesn't predict selectivities. Its 22 activation energies are 30 kJ/mol (51%) too low on average. No molecule tested an oxidation, fluoride's attack on Si, or any bond of Si or Ge but Si–O, and nothing tested HfO₂, ZrO₂, a low-k film or any III–V compound but AlN. For metals, ωB97M-V's barriers are 15 kJ/mol (29%) too low on average for eight exchanges on dissolved Al and Ga. Against nine etch rates of metals' oxides they are 44 (54%) too low, and order only 8 of 14 clear pairs rightly. In our own tests, three new searches in place of the one, with an earlier and less thorough way of following them up, moved 102 barriers by 4 kJ/mol (6%) on average, 13 of them by over 10, and by at most 26. Converging and vibrating the structures again in a triple-zeta basis on every atom moved 21 smaller cases' barriers by 1.2 kJ/mol (1.4%) on average, and by at most 4. The forces leave out the grid's response. Adding it, on a finer grid, moved 34 structures' free energies by 0.3 kJ/mol on average (0.4% of a typical barrier), and by at most 3.", "separate_reactants": {"about": "The zero of every level is the cluster alone at 1 mol/L, and the etchant together with its waters at 1 mol/L, each in the continuum. That leaves out the coming together of HF and H₃O⁺ from a dilute bath, whose free energy is +21 kJ/mol by ωB97M-V at 1 mol/L, from three waters round each. Its metal has taken up no more water there, so the other levels include any that it then binds.", "cluster": {"centre": "Hf6", "centre's_charge": 1.86, "centre's_neighbours": [{"atoms": "Hf6–O5", "group": "O(Zr), which leaves", "length_ang": 1.969, "bond_order": 0.92, "charge": -0.85, "hydrogen_bonds_accepted": 0}, {"atoms": "Hf6–O7", "group": "OH", "length_ang": 2.009, "bond_order": 0.8, "charge": -0.86, "hydrogen_bonds_accepted": 1, "angle_from_the_leaving_atom": 103}, {"atoms": "Hf6–O8", "group": "OH", "length_ang": 1.989, "bond_order": 0.87, "charge": -0.87, "hydrogen_bonds_accepted": 0, "angle_from_the_leaving_atom": 113}, {"atoms": "Hf6–O9", "group": "OH", "length_ang": 1.992, "bond_order": 0.86, "charge": -0.88, "hydrogen_bonds_accepted": 0, "angle_from_the_leaving_atom": 109}], "highest_filled_eV": -10.867, "lowest_empty_eV": 0.49}, "etchant_with_its_waters": {"molecules": "HF + H₃O⁺ + 3 H₂O", "highest_filled_eV": -12.274, "imaginary_modes_counted_as_real_per_cm": ["30i"]}}, "mechanism": "binding first: the metal takes a new group, beside its waters or in place of one, and the bond breaks afterwards", "lowest_path_found": [{"point": "the reactants' complex", "molecules": "HfZrH₁₆O₁₁²⁺ + F⁻", "free_energy_at_25_C_kJ_per_mol": {"ωB97M-V": -159.0, "PBE0-D3(BJ)": -124.1, "r²SCAN-D4": -141.6, "LC-ωPBE-D3(BJ)": -154.9, "ωB97M-V in C-PCM": -197.1}, "energy_without_thermal_terms_by_ωB97M-V_kJ_per_mol": -232.7, "centre": "Hf6", "centre's_charge": 1.76, "centre's_neighbours": [{"atoms": "Hf6–O5", "group": "OH(Zr), which leaves", "length_ang": 2.146, "bond_order": 0.49, "charge": -0.8, "hydrogen_bonds_accepted": 0}, {"atoms": "Hf6–O7", "group": "OH", "length_ang": 1.984, "bond_order": 0.92, "charge": -0.83, "hydrogen_bonds_accepted": 0, "angle_from_the_leaving_atom": 159}, {"atoms": "Hf6–O9", "group": "OH₂", "length_ang": 2.239, "bond_order": 0.39, "charge": -0.73, "hydrogen_bonds_accepted": 0, "angle_from_the_leaving_atom": 78}, {"atoms": "Hf6–O12", "group": "OH", "length_ang": 2.042, "bond_order": 0.73, "charge": -0.83, "hydrogen_bonds_accepted": 1, "angle_from_the_leaving_atom": 98}, {"atoms": "Hf6–O13", "group": "OH", "length_ang": 2.051, "bond_order": 0.71, "charge": -0.83, "hydrogen_bonds_accepted": 1, "angle_from_the_leaving_atom": 86}, {"atoms": "Hf6–O14", "group": "OH₂", "length_ang": 2.311, "bond_order": 0.32, "charge": -0.69, "hydrogen_bonds_accepted": 0, "angle_from_the_leaving_atom": 78}]}, {"point": "saddle 1", "what": "Between the two ends of its descents, Hf6–F10 forms.", "unstable_mode_per_cm": "146i", "that_mode_mostly_changes": ["Hf6–F10"], "free_energy_at_25_C_kJ_per_mol": {"ωB97M-V": -114.6, "PBE0-D3(BJ)": -84.5, "r²SCAN-D4": -103.1, "LC-ωPBE-D3(BJ)": -104.9, "ωB97M-V in C-PCM": -146.7}, "energy_without_thermal_terms_by_ωB97M-V_kJ_per_mol": -203.9, "centre": "Hf6", "centre's_charge": 1.8, "centre's_neighbours": [{"atoms": "Hf6–O5", "group": "O(Zr), which leaves", "length_ang": 1.957, "bond_order": 0.95, "charge": -0.8, "hydrogen_bonds_accepted": 0}, {"atoms": "Hf6–O7", "group": "OH₂", "length_ang": 2.252, "bond_order": 0.37, "charge": -0.71, "hydrogen_bonds_accepted": 0, "angle_from_the_leaving_atom": 85}, {"atoms": "Hf6–O9", "group": "OH₂", "length_ang": 2.263, "bond_order": 0.35, "charge": -0.72, "hydrogen_bonds_accepted": 0, "angle_from_the_leaving_atom": 140}, {"atoms": "Hf6–F10", "group": "F", "length_ang": 2.902, "bond_order": 0.1, "charge": -0.66, "hydrogen_bonds_accepted": 3, "angle_from_the_leaving_atom": 84}, {"atoms": "Hf6–O12", "group": "OH", "length_ang": 2.034, "bond_order": 0.75, "charge": -0.83, "hydrogen_bonds_accepted": 1, "angle_from_the_leaving_atom": 91}, {"atoms": "Hf6–O13", "group": "OH", "length_ang": 1.963, "bond_order": 0.96, "charge": -0.82, "hydrogen_bonds_accepted": 0, "angle_from_the_leaving_atom": 111}]}, {"point": "intermediate 1", "what": "an intermediate with the bond whole, and a new group other than water on the metal", "molecules": "HfZrH₁₄O₁₀F⁺ + H₂O", "free_energy_at_25_C_kJ_per_mol": {"ωB97M-V": -191.1, "PBE0-D3(BJ)": -154.9, "r²SCAN-D4": -174.2, "LC-ωPBE-D3(BJ)": -181.7, "ωB97M-V in C-PCM": -241.3}, "energy_without_thermal_terms_by_ωB97M-V_kJ_per_mol": -277.9, "centre": "Hf6", "centre's_charge": 1.76, "centre's_neighbours": [{"atoms": "Hf6–O5", "group": "O(Zr), which leaves", "length_ang": 1.989, "bond_order": 0.86, "charge": -0.8, "hydrogen_bonds_accepted": 0}, {"atoms": "Hf6–O7", "group": "OH₂", "length_ang": 2.318, "bond_order": 0.31, "charge": -0.69, "hydrogen_bonds_accepted": 0, "angle_from_the_leaving_atom": 178}, {"atoms": "Hf6–O9", "group": "OH", "length_ang": 2.07, "bond_order": 0.65, "charge": -0.86, "hydrogen_bonds_accepted": 1, "angle_from_the_leaving_atom": 98}, {"atoms": "Hf6–F10", "group": "F", "length_ang": 2.008, "bond_order": 0.65, "charge": -0.59, "hydrogen_bonds_accepted": 0, "angle_from_the_leaving_atom": 102}, {"atoms": "Hf6–O12", "group": "OH₂", "length_ang": 2.279, "bond_order": 0.34, "charge": -0.72, "hydrogen_bonds_accepted": 0, "angle_from_the_leaving_atom": 89}, {"atoms": "Hf6–O14", "group": "OH", "length_ang": 2.051, "bond_order": 0.72, "charge": -0.84, "hydrogen_bonds_accepted": 1, "angle_from_the_leaving_atom": 90}]}, {"point": "saddle 2", "what": "Between the two ends of its descents, H18 moves from O7 to O12 and H23 moves from O12 to O5.", "unstable_mode_per_cm": "688i", "that_mode_mostly_changes": ["O12–H23", "O5–H23"], "free_energy_at_25_C_kJ_per_mol": {"ωB97M-V": -147.0, "PBE0-D3(BJ)": -118.7, "r²SCAN-D4": -141.4, "LC-ωPBE-D3(BJ)": -144.8, "ωB97M-V in C-PCM": -194.3}, "energy_without_thermal_terms_by_ωB97M-V_kJ_per_mol": -223.5, "centre": "Hf6", "centre's_charge": 1.81, "centre's_neighbours": [{"atoms": "Hf6–O5", "group": "OH(Zr), which leaves", "length_ang": 2.09, "bond_order": 0.6, "charge": -0.85, "hydrogen_bonds_accepted": 0}, {"atoms": "Hf6–O7", "group": "OH₂", "length_ang": 2.203, "bond_order": 0.44, "charge": -0.71, "hydrogen_bonds_accepted": 0, "angle_from_the_leaving_atom": 82}, {"atoms": "Hf6–O8", "group": "OH", "length_ang": 1.982, "bond_order": 0.92, "charge": -0.83, "hydrogen_bonds_accepted": 0, "angle_from_the_leaving_atom": 165}, {"atoms": "Hf6–O9", "group": "OH₂", "length_ang": 2.242, "bond_order": 0.38, "charge": -0.71, "hydrogen_bonds_accepted": 0, "angle_from_the_leaving_atom": 82}, {"atoms": "Hf6–F10", "group": "F", "length_ang": 1.983, "bond_order": 0.7, "charge": -0.57, "hydrogen_bonds_accepted": 0, "angle_from_the_leaving_atom": 97}, {"atoms": "Hf6–O13", "group": "OH₂", "length_ang": 2.183, "bond_order": 0.45, "charge": -0.7, "hydrogen_bonds_accepted": 0, "angle_from_the_leaving_atom": 87}], "other_changing_bonds": [{"atoms": "O5–H23", "length_ang": 1.147, "bond_order": 0.47}, {"atoms": "O7–H18", "length_ang": 1.039, "bond_order": 0.62}, {"atoms": "O12–H18", "length_ang": 1.519, "bond_order": 0.2}, {"atoms": "O12–H23", "length_ang": 1.286, "bond_order": 0.36}]}, {"point": "intermediate 2", "what": "an intermediate with the bond whole, and a new group other than water on the metal", "molecules": "HfZrH₁₄O₁₀F⁺ + H₂O", "free_energy_at_25_C_kJ_per_mol": {"ωB97M-V": -196.8, "PBE0-D3(BJ)": -159.6, "r²SCAN-D4": -176.5, "LC-ωPBE-D3(BJ)": -190.4, "ωB97M-V in C-PCM": -245.6}, "energy_without_thermal_terms_by_ωB97M-V_kJ_per_mol": -276.9, "centre": "Hf6", "centre's_charge": 1.76, "centre's_neighbours": [{"atoms": "Hf6–O5", "group": "OH(Zr), which leaves", "length_ang": 2.168, "bond_order": 0.46, "charge": -0.81, "hydrogen_bonds_accepted": 0}, {"atoms": "Hf6–O7", "group": "OH", "length_ang": 2.039, "bond_order": 0.73, "charge": -0.83, "hydrogen_bonds_accepted": 1, "angle_from_the_leaving_atom": 88}, {"atoms": "Hf6–O9", "group": "OH₂", "length_ang": 2.252, "bond_order": 0.37, "charge": -0.71, "hydrogen_bonds_accepted": 0, "angle_from_the_leaving_atom": 79}, {"atoms": "Hf6–F10", "group": "F", "length_ang": 1.993, "bond_order": 0.68, "charge": -0.58, "hydrogen_bonds_accepted": 0, "angle_from_the_leaving_atom": 88}, {"atoms": "Hf6–O12", "group": "OH₂", "length_ang": 2.255, "bond_order": 0.36, "charge": -0.72, "hydrogen_bonds_accepted": 0, "angle_from_the_leaving_atom": 86}, {"atoms": "Hf6–O13", "group": "OH", "length_ang": 1.961, "bond_order": 0.97, "charge": -0.81, "hydrogen_bonds_accepted": 0, "angle_from_the_leaving_atom": 168}]}, {"point": "saddle 3", "what": "Between the two ends of its descents, Hf6–O5 breaks.", "unstable_mode_per_cm": "86i", "that_mode_mostly_changes": ["O5–Hf6"], "free_energy_at_25_C_kJ_per_mol": {"ωB97M-V": -141.1, "PBE0-D3(BJ)": -99.3, "r²SCAN-D4": -122.6, "LC-ωPBE-D3(BJ)": -131.6, "ωB97M-V in C-PCM": -189.1}, "energy_without_thermal_terms_by_ωB97M-V_kJ_per_mol": -223.9, "centre": "Hf6", "centre's_charge": 1.77, "centre's_neighbours": [{"atoms": "Hf6–O5", "group": "OH(Zr), which leaves", "length_ang": 2.897, "bond_order": 0.12, "charge": -0.81, "hydrogen_bonds_accepted": 1}, {"atoms": "Hf6–O3", "group": "OH₂", "length_ang": 2.329, "bond_order": 0.31, "charge": -0.72, "hydrogen_bonds_accepted": 0, "angle_from_the_leaving_atom": 57}, {"atoms": "Hf6–O9", "group": "OH₂", "length_ang": 2.339, "bond_order": 0.31, "charge": -0.69, "hydrogen_bonds_accepted": 0, "angle_from_the_leaving_atom": 126}, {"atoms": "Hf6–F10", "group": "F", "length_ang": 2.016, "bond_order": 0.63, "charge": -0.6, "hydrogen_bonds_accepted": 0, "angle_from_the_leaving_atom": 76}, {"atoms": "Hf6–O12", "group": "OH", "length_ang": 2.061, "bond_order": 0.69, "charge": -0.83, "hydrogen_bonds_accepted": 1, "angle_from_the_leaving_atom": 70}, {"atoms": "Hf6–O13", "group": "OH", "length_ang": 2.087, "bond_order": 0.61, "charge": -0.86, "hydrogen_bonds_accepted": 1, "angle_from_the_leaving_atom": 86}, {"atoms": "Hf6–O14", "group": "OH", "length_ang": 1.998, "bond_order": 0.89, "charge": -0.84, "hydrogen_bonds_accepted": 0, "angle_from_the_leaving_atom": 156}]}, {"point": "the products' complex", "molecules": "ZrH₈O₆ + HfH₈O₅F⁺", "free_energy_at_25_C_kJ_per_mol": {"ωB97M-V": -179.4, "PBE0-D3(BJ)": -143.3, "r²SCAN-D4": -163.2, "LC-ωPBE-D3(BJ)": -173.6, "ωB97M-V in C-PCM": -232.7}, "energy_without_thermal_terms_by_ωB97M-V_kJ_per_mol": -247.4, "centre": "Hf6", "centre's_charge": 1.77, "centre's_neighbours": [{"atoms": "Hf6–O5", "group": "OH(Zr), which leaves", "length_ang": 4.275, "bond_order": 0, "charge": -0.81, "hydrogen_bonds_accepted": 1}, {"atoms": "Hf6–O7", "group": "OH", "length_ang": 2.004, "bond_order": 0.85, "charge": -0.87, "hydrogen_bonds_accepted": 0}, {"atoms": "Hf6–O9", "group": "OH₂", "length_ang": 2.22, "bond_order": 0.4, "charge": -0.72, "hydrogen_bonds_accepted": 0}, {"atoms": "Hf6–F10", "group": "F", "length_ang": 1.993, "bond_order": 0.68, "charge": -0.58, "hydrogen_bonds_accepted": 0}, {"atoms": "Hf6–O12", "group": "OH₂", "length_ang": 2.236, "bond_order": 0.39, "charge": -0.72, "hydrogen_bonds_accepted": 0}, {"atoms": "Hf6–O13", "group": "OH₂", "length_ang": 2.245, "bond_order": 0.38, "charge": -0.72, "hydrogen_bonds_accepted": 0}, {"atoms": "Hf6–O14", "group": "OH", "length_ang": 1.986, "bond_order": 0.9, "charge": -0.84, "hydrogen_bonds_accepted": 0}]}], "barrier": {"at_25_C_kJ_per_mol": {"ωB97M-V": 55.7, "PBE0-D3(BJ)": 60.3, "r²SCAN-D4": 53.9, "LC-ωPBE-D3(BJ)": 58.8, "ωB97M-V in C-PCM": 56.5}, "range_over_the_methods_kJ_per_mol": 6.4, "that_range_as_percent_of_ωB97M-V's_barrier": 11, "by_ωB97M-V_it_runs": "from intermediate 2 to saddle 3", "its_parts_by_ωB97M-V_kJ_per_mol": {"energy_in_a_vacuum": 76.9, "the_continuum": -23.9, "zero_point_energy": 0.4, "thermal_enthalpy": -2.0, "minus_T_times_entropy": 4.3}, "the_same_rise_by_the_structures'_B3LYP-D4_kJ_per_mol": 67.2}, "rates": [{"celsius": 25, "barrier_by_ωB97M-V_kJ_per_mol": 55.7, "log10_of_the_rate_per_second_with_1_mol_per_L_of_etchant_with_its_parts_together": {"ωB97M-V": 3.0, "PBE0-D3(BJ)": 2.2, "r²SCAN-D4": 3.4, "LC-ωPBE-D3(BJ)": 2.5, "ωB97M-V in C-PCM": 2.9}}, {"celsius": 80, "barrier_by_ωB97M-V_kJ_per_mol": 56.5, "log10_of_the_rate_per_second_with_1_mol_per_L_of_etchant_with_its_parts_together": {"ωB97M-V": 4.5, "PBE0-D3(BJ)": 3.8, "r²SCAN-D4": 4.8, "LC-ωPBE-D3(BJ)": 4.1, "ωB97M-V in C-PCM": 4.4}}], "another_path": {"mechanism": "binding first: the metal takes a new group, beside its waters or in place of one, and the bond breaks afterwards", "points": ["the reactants' complex", "saddle 1", "intermediate 1", "saddle 2", "intermediate 2", {"point": "saddle 4", "what": "Between the two ends of its descents, H21 moves from O12 to O5 and H26 moves from O9 to O12.", "unstable_mode_per_cm": "588i", "that_mode_mostly_changes": ["O5–H21", "O12–H21"], "free_energy_at_25_C_kJ_per_mol": {"ωB97M-V": -143.5, "PBE0-D3(BJ)": -112.8, "r²SCAN-D4": -134.7, "LC-ωPBE-D3(BJ)": -140.2, "ωB97M-V in C-PCM": -177.2}, "energy_without_thermal_terms_by_ωB97M-V_kJ_per_mol": -212.7, "centre": "Hf6", "centre's_charge": 1.79, "centre's_neighbours": [{"atoms": "Hf6–O5", "group": "OH(Zr), which leaves", "length_ang": 2.414, "bond_order": 0.27, "charge": -0.77, "hydrogen_bonds_accepted": 1}, {"atoms": "Hf6–O7", "group": "OH₂", "length_ang": 2.263, "bond_order": 0.36, "charge": -0.72, "hydrogen_bonds_accepted": 0, "angle_from_the_leaving_atom": 82}, {"atoms": "Hf6–O8", "group": "OH", "length_ang": 1.97, "bond_order": 0.95, "charge": -0.82, "hydrogen_bonds_accepted": 0, "angle_from_the_leaving_atom": 173}, {"atoms": "Hf6–O9", "group": "OH", "length_ang": 2.071, "bond_order": 0.68, "charge": -0.84, "hydrogen_bonds_accepted": 1, "angle_from_the_leaving_atom": 87}, {"atoms": "Hf6–F10", "group": "F", "length_ang": 2.019, "bond_order": 0.62, "charge": -0.61, "hydrogen_bonds_accepted": 0, "angle_from_the_leaving_atom": 78}, {"atoms": "Hf6–O13", "group": "OH", "length_ang": 2.07, "bond_order": 0.65, "charge": -0.85, "hydrogen_bonds_accepted": 1, "angle_from_the_leaving_atom": 80}], "other_changing_bonds": [{"atoms": "O5–H21", "length_ang": 1.274, "bond_order": 0.36}, {"atoms": "O9–H26", "length_ang": 1.556, "bond_order": 0.18}, {"atoms": "O12–H21", "length_ang": 1.165, "bond_order": 0.47}, {"atoms": "O12–H26", "length_ang": 1.03, "bond_order": 0.65}]}, {"point": "intermediate 3", "what": "an intermediate with the bond whole, and a new group other than water on the metal", "molecules": "HfZrH₁₄O₁₀F⁺ + H₂O", "free_energy_at_25_C_kJ_per_mol": {"ωB97M-V": -143.8, "PBE0-D3(BJ)": -110.9, "r²SCAN-D4": -129.2, "LC-ωPBE-D3(BJ)": -136.1, "ωB97M-V in C-PCM": -174.1}, "energy_without_thermal_terms_by_ωB97M-V_kJ_per_mol": -226.6, "centre": "Hf6", "centre's_charge": 1.81, "centre's_neighbours": [{"atoms": "Hf6–O5", "group": "OH₂(Zr), which leaves", "length_ang": 2.584, "bond_order": 0.18, "charge": -0.68, "hydrogen_bonds_accepted": 0}, {"atoms": "Hf6–O7", "group": "OH", "length_ang": 1.978, "bond_order": 0.94, "charge": -0.83, "hydrogen_bonds_accepted": 0, "angle_from_the_leaving_atom": 173}, {"atoms": "Hf6–O9", "group": "OH", "length_ang": 2.035, "bond_order": 0.75, "charge": -0.84, "hydrogen_bonds_accepted": 1, "angle_from_the_leaving_atom": 80}, {"atoms": "Hf6–F10", "group": "F", "length_ang": 2.011, "bond_order": 0.64, "charge": -0.6, "hydrogen_bonds_accepted": 0, "angle_from_the_leaving_atom": 77}, {"atoms": "Hf6–O12", "group": "OH", "length_ang": 2.073, "bond_order": 0.65, "charge": -0.85, "hydrogen_bonds_accepted": 1, "angle_from_the_leaving_atom": 89}, {"atoms": "Hf6–O13", "group": "OH₂", "length_ang": 2.268, "bond_order": 0.36, "charge": -0.72, "hydrogen_bonds_accepted": 0, "angle_from_the_leaving_atom": 73}]}, {"point": "saddle 5", "what": "Between the two ends of its descents, Hf6–O5 breaks.", "unstable_mode_per_cm": "66i", "that_mode_mostly_changes": ["O5–Hf6"], "free_energy_at_25_C_kJ_per_mol": {"ωB97M-V": -136.6, "PBE0-D3(BJ)": -105.3, "r²SCAN-D4": -120.6, "LC-ωPBE-D3(BJ)": -130.7, "ωB97M-V in C-PCM": -175.4}, "energy_without_thermal_terms_by_ωB97M-V_kJ_per_mol": -212.4, "centre": "Hf6", "centre's_charge": 1.84, "centre's_neighbours": [{"atoms": "Hf6–O5", "group": "OH₂(Zr), which leaves", "length_ang": 2.851, "bond_order": 0.09, "charge": -0.7, "hydrogen_bonds_accepted": 0}, {"atoms": "Hf6–O7", "group": "OH", "length_ang": 2.048, "bond_order": 0.71, "charge": -0.88, "hydrogen_bonds_accepted": 1, "angle_from_the_leaving_atom": 62}, {"atoms": "Hf6–O9", "group": "OH", "length_ang": 1.974, "bond_order": 0.93, "charge": -0.83, "hydrogen_bonds_accepted": 0, "angle_from_the_leaving_atom": 175}, {"atoms": "Hf6–F10", "group": "F", "length_ang": 1.987, "bond_order": 0.69, "charge": -0.58, "hydrogen_bonds_accepted": 0, "angle_from_the_leaving_atom": 83}, {"atoms": "Hf6–O12", "group": "OH", "length_ang": 2.066, "bond_order": 0.67, "charge": -0.85, "hydrogen_bonds_accepted": 1, "angle_from_the_leaving_atom": 77}, {"atoms": "Hf6–O13", "group": "OH₂", "length_ang": 2.23, "bond_order": 0.38, "charge": -0.72, "hydrogen_bonds_accepted": 0, "angle_from_the_leaving_atom": 82}], "other_imaginary_modes_counted_as_real_per_cm": ["5i"]}, "the products' complex"], "barrier_at_25_C_kJ_per_mol": {"ωB97M-V": 60.2, "PBE0-D3(BJ)": 54.2, "r²SCAN-D4": 55.9, "LC-ωPBE-D3(BJ)": 59.7, "ωB97M-V in C-PCM": 71.5}}, "a_third_path": {"mechanism": "binding first: the metal takes a new group, beside its waters or in place of one, and the bond breaks afterwards", "points": ["the reactants' complex", {"point": "saddle 6", "what": "Between the two ends of its descents, Hf6–F10 forms.", "unstable_mode_per_cm": "135i", "that_mode_mostly_changes": ["Hf6–F10"], "free_energy_at_25_C_kJ_per_mol": {"ωB97M-V": -114.5, "PBE0-D3(BJ)": -75.4, "r²SCAN-D4": -97.6, "LC-ωPBE-D3(BJ)": -105.8, "ωB97M-V in C-PCM": -146.7}, "energy_without_thermal_terms_by_ωB97M-V_kJ_per_mol": -202.4, "centre": "Hf6", "centre's_charge": 1.81, "centre's_neighbours": [{"atoms": "Hf6–O5", "group": "OH(Zr), which leaves", "length_ang": 2.117, "bond_order": 0.55, "charge": -0.81, "hydrogen_bonds_accepted": 0}, {"atoms": "Hf6–O7", "group": "OH", "length_ang": 2.02, "bond_order": 0.77, "charge": -0.81, "hydrogen_bonds_accepted": 1, "angle_from_the_leaving_atom": 102}, {"atoms": "Hf6–O8", "group": "OH₂", "length_ang": 2.281, "bond_order": 0.35, "charge": -0.68, "hydrogen_bonds_accepted": 0, "angle_from_the_leaving_atom": 80}, {"atoms": "Hf6–O9", "group": "OH₂", "length_ang": 2.247, "bond_order": 0.38, "charge": -0.71, "hydrogen_bonds_accepted": 0, "angle_from_the_leaving_atom": 120}, {"atoms": "Hf6–F10", "group": "F", "length_ang": 2.898, "bond_order": 0.1, "charge": -0.69, "hydrogen_bonds_accepted": 2, "angle_from_the_leaving_atom": 68}, {"atoms": "Hf6–O12", "group": "OH₂", "length_ang": 2.215, "bond_order": 0.44, "charge": -0.69, "hydrogen_bonds_accepted": 0, "angle_from_the_leaving_atom": 75}, {"atoms": "Hf6–O13", "group": "OH", "length_ang": 1.985, "bond_order": 0.91, "charge": -0.83, "hydrogen_bonds_accepted": 0, "angle_from_the_leaving_atom": 143}], "other_imaginary_modes_counted_as_real_per_cm": ["19i"]}, "intermediate 2", "saddle 4", "intermediate 3", "saddle 5", "the products' complex"], "barrier_at_25_C_kJ_per_mol": {"ωB97M-V": 60.2, "PBE0-D3(BJ)": 54.2, "r²SCAN-D4": 55.9, "LC-ωPBE-D3(BJ)": 59.7, "ωB97M-V in C-PCM": 71.5}}, "net_reaction": {"about": "That bond's reaction with the neutral reagent, between separate molecules in the continuum with no explicit water, each at 1 mol/L but for water, which is pure. Against eight measured equilibria, ωB97M-V's net reactions are 28 kJ/mol (109%) too favourable for the four in which HF replaces a borate's OH, and 6 (47%) off on average for the rest. Against the NBS tables (Wagman et al., J. Phys. Chem. Ref. Data 11, Suppl. 2, 1982), ωB97M-V in SMD hydrates a lone HF 14 kJ/mol (43%) too weakly, and a water 4 kJ/mol (16%) too strongly, which by itself makes the side with HF too high.", "smiles": "F + [OH][Zr]([OH])([OH])[O][Hf]([OH])([OH])[OH] >> [OH][Hf]([OH])([OH])[F] + [OH][Zr]([OH])([OH])[OH]", "free_energy_at_25_C_kJ_per_mol": {"ωB97M-V": -51.3, "PBE0-D3(BJ)": -48.1, "r²SCAN-D4": -51.0, "LC-ωPBE-D3(BJ)": -54.0, "CCSD(T)": -41.0, "ωB97M-V in C-PCM": -48.9}, "energy_without_thermal_terms_by_ωB97M-V_kJ_per_mol": -28.4}, "starts_in_the_search": 9998, "series": ["Hf(OH)₃ bound to a metal through O, in which what changes is the group that leaves", "Hf(OH)₃–OZr(OH)₃ with each etchant"], "structures_ang": {"the separate cluster": ["O -1.975 -2.887 -0.229", "Zr -0.403 -1.790 -0.796", "O 0.072 -2.306 -2.667", "O 1.134 -1.965 0.451", "O -0.784 0.139 -0.648", "Hf 0.028 1.601 0.391", "O 1.458 0.674 1.455", "O -1.254 2.484 1.630", "O 0.825 2.914 -0.877", "H -2.356 -2.928 0.660", "H 0.867 -2.047 -3.155", "H 2.236 1.093 1.850", "H 1.419 -1.141 0.905", "H -2.195 2.296 1.750", "H 0.927 3.863 -0.720"], "the reactants' complex": ["O 1.566 -0.308 -3.095", "Zr 1.460 -0.997 -1.248", "O 1.248 -1.704 0.925", "O 2.564 0.686 -0.310", "O -0.242 0.256 -0.744", "Hf -0.912 1.213 1.056", "O -2.025 2.350 2.240", "O -0.110 -2.470 -1.594", "O -2.706 -0.005 0.498", "F -2.268 -2.219 -0.532", "O 3.004 -2.215 -1.288", "O -0.369 -0.261 2.361", "O 0.951 2.068 1.128", "O -1.620 2.710 -0.555", "H 1.088 0.335 -3.635", "H 2.073 -1.870 1.406", "H 3.394 0.484 0.149", "H -1.113 2.805 -1.379", "H 0.118 -3.412 -1.636", "H -3.446 -0.074 1.121", "H 2.005 1.287 0.306", "H -0.863 0.293 -1.488", "H -1.057 -2.373 -1.125", "H 3.530 -2.826 -0.756", "H 0.637 -1.196 1.550", "H -1.040 -0.797 2.808", "H 1.293 2.563 1.886", "H -2.733 3.001 2.155", "H -2.550 -0.933 0.080", "H -1.878 3.606 -0.283"], "saddle 1": ["O -1.876 -0.930 -1.895", "Zr -0.045 -1.393 -1.170", "O -0.541 -3.641 -0.878", "O -0.970 -1.497 0.890", "O 0.551 0.484 -0.991", "Hf 1.024 1.829 0.351", "O -0.687 3.016 -0.505", "O 1.735 -1.878 0.241", "O 0.206 2.733 2.257", "F -1.322 0.824 1.732", "O 0.965 -2.045 -2.744", "O 2.003 0.440 1.469", "O 2.466 2.986 -0.308", "O -2.693 1.342 -0.498", "H -2.567 -1.544 -2.184", "H -0.813 -4.016 -0.025", "H -0.525 -2.036 1.562", "H -2.473 0.559 -1.060", "H 2.557 -2.131 -0.207", "H -0.541 2.089 2.416", "H -1.118 -0.574 1.298", "H -2.350 1.093 0.394", "H 1.944 -1.052 0.779", "H 1.245 -2.897 -3.102", "H -0.008 -4.320 -1.323", "H 2.528 0.585 2.268", "H 3.003 2.965 -1.112", "H -1.523 2.451 -0.618", "H 0.782 2.713 3.039", "H -0.958 3.844 -0.076"], "intermediate 1": ["O 0.684 -2.453 1.285", "Zr 0.949 -0.451 1.567", "O 0.175 -0.441 3.771", "O -1.323 -0.399 1.334", "O 1.249 0.091 -0.290", "Hf 0.202 1.017 -1.705", "O -1.046 2.022 -3.381", "O 0.564 1.807 1.849", "O -1.683 0.442 -1.072", "F 1.622 1.406 -3.071", "O 2.758 -0.443 2.376", "O 0.055 -0.951 -2.846", "O -0.233 -2.994 -1.207", "O 0.234 2.743 -0.596", "H 1.296 -3.124 1.622", "H -0.724 -0.126 3.963", "H -1.573 -0.109 0.387", "H -0.327 3.509 -0.780", "H 0.385 2.283 0.978", "H -1.798 -1.225 1.515", "H -1.162 -3.247 -1.101", "H -0.094 2.115 2.491", "H 3.151 -0.593 3.246", "H -0.066 -1.747 -2.238", "H 0.745 -0.080 4.469", "H 0.776 -1.174 -3.456", "H 0.096 -2.811 -0.284", "H -0.652 2.661 -3.997", "H -2.307 -0.052 -1.621", "H -1.952 2.324 -3.207"], "saddle 2": ["O -1.225 -0.837 -1.913", "Zr -0.186 0.862 -1.530", "O -0.662 2.049 -3.050", "O 1.634 0.104 -2.127", "O 0.130 0.321 0.471", "Hf 0.861 -1.416 1.375", "O -0.661 -0.918 2.887", "O 1.120 -3.264 2.045", "O -0.730 -2.364 0.111", "F 2.268 -0.542 2.465", "O 0.950 2.761 -0.764", "O -1.490 1.294 1.990", "O 2.228 -1.579 -0.320", "O -1.996 1.863 -0.513", "H -1.803 -1.054 -2.658", "H -1.326 -1.573 3.153", "H 2.368 0.658 -2.430", "H -1.135 -0.018 2.668", "H -2.221 2.778 -0.740", "H -0.697 -3.312 -0.084", "H -1.141 2.037 2.504", "H 1.356 3.359 -1.412", "H -0.571 0.860 1.202", "H -1.016 2.924 -3.252", "H 0.780 -4.165 2.007", "H 1.608 2.635 -0.061", "H 2.072 -0.928 -1.108", "H 2.468 -2.449 -0.676", "H -1.005 -1.872 -0.731", "H -1.977 1.789 0.492"], "intermediate 2": ["O 0.143 -1.772 -2.047", "Zr 1.355 -0.378 -1.204", "O 2.447 1.091 0.185", "O 0.437 1.292 -1.918", "O 0.071 -0.582 0.533", "Hf -1.036 0.835 1.743", "O 0.690 1.906 1.922", "O 2.521 -1.928 0.082", "O -2.713 -0.449 0.963", "F -0.782 -0.388 3.296", "O 2.931 -0.540 -2.366", "O -1.371 1.952 -0.188", "O -2.355 2.003 2.605", "O -2.413 -1.865 -1.219", "H 0.359 -2.269 -2.849", "H 3.235 0.755 0.640", "H 0.927 2.069 -2.224", "H -2.647 -2.796 -1.085", "H 3.479 -2.012 -0.049", "H -3.623 -0.114 0.981", "H -2.256 1.896 -0.580", "H -0.193 -1.502 0.688", "H 2.373 -1.942 1.042", "H 3.803 -0.922 -2.520", "H 1.832 1.462 0.900", "H -0.704 1.742 -0.924", "H -3.141 2.479 2.888", "H 0.704 2.853 2.119", "H -2.605 -1.003 0.124", "H -1.468 -1.872 -1.540"], "saddle 3": ["O -3.161 -0.100 2.262", "Zr -1.662 -0.859 1.271", "O 2.207 0.264 0.982", "O -3.137 -2.409 0.379", "O -0.289 0.653 1.379", "Hf 1.400 1.506 -0.815", "O -2.223 0.089 -0.693", "O -0.989 -2.141 2.645", "O 3.736 1.413 -0.857", "F 1.604 2.970 0.555", "O -0.293 -1.952 -0.148", "O -0.571 1.961 -1.213", "O 1.235 -0.453 -1.518", "O 1.829 2.429 -2.534", "H -4.037 0.245 2.468", "H -2.765 -3.199 -0.047", "H -3.862 -2.720 0.946", "H 2.692 2.509 -2.961", "H 4.192 1.210 -0.024", "H -0.498 1.480 1.840", "H -0.291 -2.807 2.571", "H 0.340 -1.375 -0.724", "H 1.338 0.196 1.462", "H -1.589 0.847 -0.974", "H 2.476 -0.644 0.765", "H -0.768 2.464 -2.017", "H 1.005 -0.549 -2.454", "H -2.397 -0.460 -1.473", "H 4.249 2.117 -1.285", "H 0.229 -2.686 0.211"], "the products' complex": ["O 0.062 3.226 2.020", "Zr -0.322 1.764 0.713", "O -1.313 0.891 -0.864", "O -2.514 2.123 1.441", "O 1.530 1.384 -0.034", "Hf 0.967 -2.736 -1.027", "O -0.171 -4.341 -0.646", "O -0.711 3.609 -0.651", "O 1.021 -1.909 1.033", "F 1.085 -2.951 -3.005", "O -0.281 0.102 1.915", "O -0.980 -1.638 -1.069", "O 1.708 -0.685 -1.560", "O 2.727 -3.547 -0.594", "H -0.247 4.134 2.131", "H -1.995 1.260 -1.442", "H -2.673 2.410 2.355", "H -3.192 1.457 1.241", "H -0.758 3.500 -1.615", "H 1.853 -1.944 1.528", "H 3.282 -3.692 0.182", "H -0.959 -0.110 2.571", "H -0.241 4.443 -0.487", "H 0.477 -1.118 1.394", "H -1.117 -0.625 -1.008", "H -1.758 -2.058 -0.672", "H 1.665 0.130 -0.950", "H -1.127 -4.431 -0.753", "H 1.618 -0.366 -2.471", "H 2.366 1.717 0.321"], "saddle 4": ["O -1.550 -2.541 -1.003", "Zr -1.967 -0.273 -0.625", "O -1.989 1.716 -0.184", "O -0.234 -0.209 -2.050", "O -0.129 -0.440 0.710", "Hf 1.731 1.049 1.094", "O 0.101 2.615 1.009", "O 3.083 2.432 1.468", "O 2.945 -0.629 1.123", "F 1.058 0.743 2.973", "O -3.152 -0.974 0.802", "O 1.277 -2.378 0.337", "O 1.659 1.070 -0.974", "O -3.148 -0.239 -2.212", "H -1.470 -3.127 -0.233", "H -0.759 2.316 0.549", "H -0.417 0.076 -2.957", "H -0.156 3.049 1.837", "H -0.802 -2.759 -1.582", "H 3.448 -0.862 1.918", "H 0.502 -1.518 0.459", "H -3.299 -1.819 1.247", "H -0.479 -0.579 1.608", "H -2.470 2.370 -0.711", "H 3.129 3.353 1.754", "H 2.111 -1.841 0.614", "H 2.079 1.765 -1.501", "H 0.573 0.331 -1.699", "H -3.044 -0.106 -3.163", "H 1.368 -2.593 -0.607"], "intermediate 3": ["O 0.407 3.696 -1.204", "Zr -0.349 2.061 -0.437", "O 0.697 2.455 1.597", "O 1.584 0.945 -0.688", "O -0.807 -0.009 0.661", "Hf -0.140 -2.339 -0.232", "O 0.132 -4.177 -0.912", "O -1.092 1.096 -2.075", "O 1.089 -2.216 1.385", "F -1.859 -2.712 0.742", "O -2.038 2.698 0.359", "O 1.223 -1.435 -1.505", "O -1.569 -1.446 -1.750", "O 0.717 -0.007 2.793", "H 1.205 3.989 -1.664", "H 1.556 2.903 1.536", "H 2.323 1.393 -1.128", "H 0.393 -0.191 3.688", "H -1.421 -0.455 -1.921", "H 1.012 -0.882 2.405", "H 1.065 -1.395 -2.460", "H -1.771 -0.063 0.788", "H -0.684 1.223 -2.945", "H -2.644 2.510 1.087", "H 0.847 1.643 2.141", "H 1.513 -0.010 -1.060", "H -2.518 -1.562 -1.585", "H -0.354 -4.975 -0.662", "H 1.894 -2.748 1.464", "H -0.411 0.010 1.584"], "saddle 5": ["O -1.798 2.226 -2.523", "Zr -1.360 0.682 -1.357", "O -2.513 1.691 0.364", "O 0.343 1.916 -0.548", "O -0.626 -0.561 0.421", "Hf 2.103 -1.220 0.918", "O 0.851 -2.733 0.338", "O 0.053 -0.337 -2.442", "O 3.975 -1.806 1.130", "F 1.459 -1.361 2.792", "O -2.880 -0.491 -1.711", "O 2.121 0.845 0.959", "O 2.265 -0.871 -1.278", "O -1.981 0.248 2.600", "H -1.374 3.086 -2.645", "H -2.423 1.290 1.265", "H 0.754 2.590 -1.109", "H -2.674 -0.293 3.013", "H 2.918 -0.212 -1.564", "H -1.483 0.643 3.334", "H 2.171 1.291 1.818", "H -0.476 -1.531 0.291", "H -0.215 -1.070 -3.015", "H -3.488 -1.229 -1.590", "H -2.378 2.646 0.471", "H 1.069 1.523 0.057", "H 1.393 -0.663 -1.780", "H 0.951 -3.171 -0.520", "H 4.313 -2.706 1.012", "H -1.069 -0.424 1.296"], "saddle 6": ["O 1.208 -0.774 -3.326", "Zr 1.760 -0.173 -1.502", "O 1.495 -2.173 -0.492", "O 1.461 1.861 -1.635", "O -0.383 -0.185 -0.924", "Hf -1.378 0.468 0.827", "O 0.148 0.628 2.141", "O -3.127 -0.430 -0.330", "O -2.106 -1.022 2.343", "F -0.438 -2.262 1.077", "O 3.697 -0.415 -1.752", "O -0.590 2.306 -0.124", "O -2.764 1.721 1.495", "O 2.310 0.307 0.710", "H 0.336 -0.722 -3.742", "H 2.272 -2.585 -0.083", "H 0.240 2.234 -0.715", "H 1.530 0.441 1.331", "H -3.062 -1.295 -0.769", "H -3.031 -1.308 2.270", "H 2.198 2.474 -1.493", "H -0.813 -0.910 -1.403", "H -4.000 -0.402 0.095", "H 4.576 -0.558 -1.380", "H 0.719 -2.242 0.175", "H -0.542 3.130 0.384", "H -3.243 2.404 1.005", "H 0.175 0.170 2.993", "H -1.518 -1.782 2.016", "H 2.871 1.092 0.810"]}, "run_times": ["search by a learned potential (OrbMol-v2) plus a model of solvation (30 atoms): 706 s on 32 vCPUs (AMD EPYC).", "convergence of saddles, with the descents to their ends, by B3LYP-D4 in C-PCM water, in PySCF, 11 runs (30 atoms): 743 to 1,873 s each on 16 vCPUs (AMD EPYC, Intel Xeon).", "relaxation of the lowest candidates by B3LYP-D4 in C-PCM water, in PySCF, 8 runs (30 atoms): 134 to 931 s each on 16 vCPUs (AMD EPYC, Intel Xeon).", "search by a learned potential (OrbMol-v2) plus a model of solvation, 5 runs (15 to 30 atoms): 197 to 2,794 s each on 16 vCPUs (AMD EPYC, Intel Xeon).", "vibrations by B3LYP-D4 in C-PCM water, in PySCF, 13 runs (30 atoms): 983 to 1,870 s each on 32 vCPUs (AMD EPYC, Intel Xeon).", "def2-TZVPD single points in PySCF, in four functionals in SMD water, and in ωB97M-V also in C-PCM and a vacuum, 18 runs (30 atoms): 824 to 1,387 s each on 8 vCPUs (AMD EPYC, Intel Xeon).", "relaxation of the lowest candidates by B3LYP-D4 in C-PCM water, in PySCF (15 atoms): 397 s on 8 vCPUs (AMD EPYC).", "vibrations by B3LYP-D4 in C-PCM water, in PySCF (15 atoms): 376 s on 16 vCPUs (Intel Xeon).", "relaxation of the lowest candidates by B3LYP-D4 in C-PCM water, in PySCF, 8 runs (2 to 15 atoms): 12 to 165 s each on 4 vCPUs (AMD EPYC, Intel Xeon).", "vibrations by B3LYP-D4 in C-PCM water, in PySCF, 4 runs (2 to 15 atoms): 7 to 311 s each on 4 vCPUs (AMD EPYC).", "search by a learned potential (OrbMol-v2) plus a model of solvation, 3 runs (2 to 9 atoms): 11 to 249 s each on 4 vCPUs (AMD EPYC).", "def2-TZVPD single points in PySCF, in four functionals in SMD water, and in ωB97M-V also in C-PCM and a vacuum, 5 runs (2 to 15 atoms): 11 to 640 s each on 4 vCPUs (AMD EPYC)."]}